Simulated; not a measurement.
{"formula": "C6H8BKN4", "space_group": "Cmc2_1", "property": "piezoelectric response", "method": {"name": "r²SCAN+rVV10, from the Berry phases and stresses of strained cells, the Born charges and the vibrations at Γ, at 0 K, with the response to a field in r²SCAN", "program": "dft", "known_error": "In our tests of r²SCAN on three crystals like wurtzite, d₃₃ was 2 to 20% from the measured one, and a soft crystal's coefficients, or those whose electrons' and atoms' parts largely cancel, can be much further off."}, "notes": ["The H nuclei's zero-point motion is left out, and can change the response greatly where a hydrogen bond is short or a group of atoms turns easily.", "The coefficients are the independent ones of one domain, in Voigt's notation, with x along a and y in the plane of a and b. e is for a held strain, and d for a free crystal. Both change sign in the inverted crystal.", "The remaining notes are on the crystal's structure and ground state.", "The gap in r²SCAN+rVV10 is typically 20 to 30% too narrow, by our tests."], "caution": "Some of these results are doubtful; see the notes after them.", "structure": {"cell": {"a": 16.844, "b": 5.745, "c": 8.62}, "sites": [["K", "4a", 0, 0.0418, -0.0046], ["B", "4a", 0, 0.4872, 0.2285], ["C", "8b", 0.1271, 0.434, 0.8969], ["C", "8b", 0.161, 0.1023, 0.7881], ["C", "8b", 0.1828, 0.2571, 0.9065], ["N", "8b", 0.0759, 0.3821, 0.7812], ["N", "8b", 0.0966, 0.1778, 0.7126], ["H", "4a", 0, 0.2953, 0.2868], ["H", "4a", 0, 0.4811, 0.0885], ["H", "8b", 0.12, 0.4101, 0.4655], ["H", "8b", 0.189, 0.059, 0.2539], ["H", "8b", 0.2322, 0.2453, 0.9856]], "relaxed_in": "r²SCAN+rVV10", "starting_structure": "a measured one from the Crystallography Open Database"}, "values": {"largest_longitudinal_e_C_per_m2": 0.1, "largest_longitudinal_d_pC_per_N": null, "largest_shear_d_pC_per_N": null, "size_of_hydrostatic_d_pC_per_N": 4.3, "largest_longitudinal_g_mV_m_per_N": null, "largest_thickness_coupling_k2_percent": 1.4, "largest_shear_thickness_coupling_k2_percent": 2.3, "largest_clamped_film_e31f_C_per_m2": 0.05, "largest_harvesting_figure_GPa": 0.08, "e_C_per_m2": {"e15": -0.04, "e24": -0.09, "e31": -0.05, "e32": -0.02, "e33": -0.09}, "d_pC_per_N": null, "elastic_constants_GPa": {"C11": 17.0, "C12": 7.3, "C13": 7.5, "C22": 18.5, "C23": 10.7, "C33": 20.4, "C44": 11.0, "C55": 3.3, "C66": 6.7}}, "ground_state": {"method": "r²SCAN+rVV10", "program": "dft", "energy_above_hull_meV_per_atom": 253, "magnetic_order": "none"}, "notes_on_the_results": {"notes": ["Strain coefficients, for a free crystal, as calculated but too unsure to count: d₁₅ = −13.4, d₂₄ = −8.1, d₃₁ = −2.1, d₃₂ = 2.7 and d₃₃ = −4.9 pC/N.", "The longitudinal e is largest in size along (x, y, z) = (0.00, 0.63, 0.77), at −0.10 C/m². Of that, −0.07 comes from the electrons with the atoms held, and −0.03 from the atoms' shifts.", "A plate's most nearly longitudinal thickness vibration has a coupling k² of up to 1.4%, with the plate's normal along (x, y, z) = (0.59, 0.00, 0.81). Along it, the static permittivity with the cell held is 3.3, and the stiffness against stretching is 17 GPa. A shear thickness vibration's k² is up to 2.3%, with the normal along b. Its motion is along (x, y, z) = (0.00, 0.00, 1.00), with an e of 0.09 C/m² in size and a stiffness at zero field of 11.0 GPa. The static permittivity along that normal is 3.4.", "In a film that its substrate holds in the plane, the transverse coefficient e₃₁,f, which is the charge on its faces for a stretch in the plane, is up to 0.05 C/m² in size, with the film's normal along (x, y, z) = (0.51, 0.51, 0.69). The harvesting figure e₃₁,f²/ε is up to 0.08 GPa, with the normal along (x, y, z) = (0.51, 0.51, 0.69), where the film's relative permittivity is 3.4.", "The strain coefficients d are too unsure to count one by one, since together they would change by more than a quarter with C₁₁, C₂₂, … C₆₆ each 1 GPa stiffer and the vibrations stiffer by their likely error. Most of that change comes from the vibrations, the lowest of which is at 70 cm⁻¹. So stiffened, the largest longitudinal d would be 4.3 pC/N, a plate's largest voltage coefficient g would be 149 mV m/N and the largest shear coefficient would be 6.5 pC/N. The hydrostatic coefficient, which is the polarisation that an equal pressure on all sides gives, is less sensitive, and is 4.3 pC/N in size. The least principal strain coefficient for a field along the polar axis is too unsure to count as a result, since a small error in the forces would change it by more than a quarter.", "Those oversensitive figures came out as follows: the largest longitudinal d 7.2 pC/N, a plate's largest g 242.4 mV m/N, the largest shear coefficient 13.4 pC/N and the least principal strain coefficient −2.7 pC/N.", "The remaining notes are on the crystal's structure and ground state.", "Its volume ends 5% smaller than in the measured structure from which it began. The calculation leaves out thermal and zero-point expansion."]}, "run_times": {"this_property": ["r²SCAN+rVV10 finite-difference Γ-point phonons with their ground state (40 atoms, 24 k-points): 3.4 min on 16 vCPUs (AMD EPYC).", "r²SCAN DFPT permittivity and Born charges with their ground state (40 atoms, 24 k-points, further k-points of its own for the field's response): 15 s on 16 vCPUs (AMD EPYC).", "r²SCAN+rVV10 single point with Berry-phase polarisation, 7 runs (40 atoms, 75 k-points): 9 to 15 s each on 16 vCPUs, summing to 86 s.", "Together these used 81 vCPU-minutes."]}}